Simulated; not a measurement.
{"formula": "LiLu2Ir", "space_group": "Fm-3m", "property": "relaxed structure and formation energy", "method": {"name": "r²SCAN", "program": "dft", "known_error": "On alloys and other crystals with few anions or none in our tests, it missed measured formation enthalpies by 0.05 eV per atom and volumes by 1.5% on average. Its competing phases and elements may have used any of our builds. Put on one zero, their energies agreed within 0.13 meV per atom in nine of ten, but about one magnetic run in fifty ended in another state."}, "notes": ["A learned potential took the relaxation's first steps, and DFT finished it. No distortion of lower symmetry was looked for, except any that an order of spins or orbitals brings, so the crystal may be unstable against one.", "The values with spin–orbit coupling rest on a further run, with no atom moved. All the others leave it out.", "The hull is built from a list of measured and predicted phases of these elements, in the same method. Most of those were relaxed by a learned potential and then loosely by DFT, which in a few left the potential's cell as it was.", "In our tests the cohesive energies of 22 transition metals missed by 0.4 eV per atom on average, and a compound carries its elements' errors in proportion.", "The states at the Fermi level are averaged over about 0.1 eV.", "The formation energy is relative to bcc Li, hcp Lu (ferromagnetic in r²SCAN, unlike the real metal; the moments lower that metal by about 25 meV per Lu atom) and fcc Ir.", "Our list of phases has no other structure of this formula, so none was compared.", "The relaxed crystal is itself among the listed phases, one from the Materials Project."], "structure": {"cell": {"a": 6.763}, "sites": [["Li", "4a", 0, 0, 0], ["Lu", "8c", 0.25, 0.25, 0.25], ["Ir", "4b", 0.5, 0.5, 0.5]], "relaxed_in": "r²SCAN", "before_relaxation": {"source": "a calculated one from the Materials Project", "space_group": "Fm-3m", "cell": {"a": 6.751}, "sites": [["Li", "4a", 0, 0, 0], ["Lu", "8c", 0.25, 0.25, 0.25], ["Ir", "4b", 0.5, 0.5, 0.5]]}}, "values": {"formation_energy_eV_per_atom": -0.685, "energy_above_hull_meV_per_atom": 0, "cohesive_energy_eV_per_atom": 5.03, "band_gap_eV": 0.0, "states_at_fermi_level_per_eV_per_atom": 0.44, "unenhanced_sommerfeld_coefficient_mJ_per_K2_per_mol_of_atoms": 1.03, "density_g_per_cm3": 11.79, "volume_Å3_per_atom": 19.33, "magnetic_order": "none", "formation_energy_with_spin_orbit_eV_per_atom": -0.691, "band_gap_with_spin_orbit_eV": 0.0, "states_at_fermi_level_with_spin_orbit_per_eV_per_atom": 0.44, "dimensions_of_bonding": 3, "is_polar": false, "nearest_neighbours_Å": {"Li–Lu": 2.93, "Lu–Ir": 2.93}, "neighbours": {"Li": "8 Lu at 2.93 Å and 6 Ir at 3.38 Å", "Lu": "4 Ir at 2.93 Å, 4 Li at 2.93 Å and 6 Lu at 3.38 Å", "Ir": "8 Lu at 2.93 Å and 6 Li at 3.38 Å"}, "lowest_mixture_of_other_formulas": [{"formula": "Lu5Ir2", "space_group": "C2/c", "share_of_atoms": 0.438, "formation_energy_eV_per_atom": -0.751, "structure_is_from": "the Materials Project"}, {"formula": "LiLu3Ir2", "space_group": "P-3m1", "share_of_atoms": 0.375, "formation_energy_eV_per_atom": -0.817, "structure_is_by_analogy": true}, {"formula": "Li", "share_of_atoms": 0.188}], "energy_above_that_mixture_meV_per_atom": -50}, "notes_on_the_results": {"notes": ["No lower state came from starting with parallel spins."]}, "run_times": {"relaxation_and_ground_state": ["The learned potential PET-MAD, first guess at the structure, which DFT may not use (4 atoms): 10 s on 4 vCPUs (AMD EPYC).", "r²SCAN single point, 4 runs (4 atoms): from 4 s (432 k-points, light settings) to 7 s (432 k-points, spin-polarised, light settings) on 4 vCPUs (Intel Xeon), summing to 21 s.", "r²SCAN relaxation, 2 runs (4 atoms, 4 steps): 7 s (8×8×8 k-mesh) and 13 s (14×14×14 k-mesh) on 4 vCPUs (Intel Xeon).", "r²SCAN single point with band energies (4 atoms, 8×8×8 k-mesh, bands at 108 k-points): 10 s on 4 vCPUs (Intel Xeon).", "r²SCAN single point with density of states (4 atoms, 12×12×12 k-mesh): 8 s on 4 vCPUs (Intel Xeon).", "r²SCAN+SOC single point with density of states (4 atoms, 12×12×12 k-mesh): 9 s on 16 vCPUs (Intel Xeon).", "Together these used 7.0 vCPU-minutes."]}}